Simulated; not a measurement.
{"formula": "YPt8Sb2", "space_group": "C2/m", "property": "Mössbauer parameters", "of": {"nucleus": "121Sb"}, "method": {"name": "r²SCAN", "program": "dft", "known_error": "In our tests its isomer shifts missed 16 measured ones by 0.5 mm/s on average, and its quadrupole couplings missed 83 measured ones of various elements, three of them Sb's, by 10% in the median."}, "notes": ["The parameters are for atoms at rest. Velocities are for the γ ray of 37.13 keV. The coupling is eQVzz, for the ground level's tabulated quadrupole moment Q of −543 mb (Stone, IAEA, INDC(NDS)-0833, 2021).", "The isomer shift is against InSb, from the density at the nucleus by a straight line that is fitted to the measured shifts of 16 sites. In our tests that line put InSb itself at +0.47 mm/s, and not at zero. How well it ranks similar crystals hasn't been tested.", "Spin–orbit coupling is left out, which can move the gradients at and beside Pt and Sb. In our tests it moved some heavy elements' by next to nothing, and Bi's in Bi₂Se₃ by over half."], "values": {"sites": {"Sb": {"isomer_shift_mm_per_s": 2.36, "quadrupole_coupling_mm_per_s": 2.06, "Vzz_1e21_V_per_m2": -4.69, "asymmetry": 0.11, "Vzz_axis": "at 50° to its shortest bond (to Pt)"}}}, "structure": {"cell": {"a": 13.393, "b": 4.19, "c": 9.299, "beta": 129.44}, "sites": [["Y", "2a", 0, 0, 0], ["Pt", "4i", 0.0731, 0, 0.4234], ["Pt", "4i", 0.2546, 0, 0.8863], ["Pt", "4i", 0.2859, 0, 0.3375], ["Pt", "4i", 0.3514, 0, 0.6941], ["Sb", "4i", 0.4263, 0, 0.2376]], "relaxed_in": "r²SCAN", "starting_structure": "a calculated one from the Open Quantum Materials Database"}, "ground_state": {"method": "r²SCAN", "program": "dft", "energy_above_hull_meV_per_atom": 83, "magnetic_order": "none"}, "notes_on_the_results": {"notes": ["By Löwdin's projections, Sb's valence shell holds 1.56 s and 3.30 p electrons, of which the p orbital along the axis of Vzz holds 1.12 electrons, and the two across it 1.09 each on average. These counts move charge from anions to cations, so they compare only between sites with like neighbours, and to about 0.03 electron. In our tests an imbalance of under 0.2 electron followed the gradient poorly. In a few test crystals an s electron was worth about −19 mm/s of shift, and a p electron +1."]}, "run_times": {"this_property": ["r²SCAN single point with electric field gradients, 2 runs (11 atoms): 9 s (480 k-points) and 16 s (1,029 k-points) on 16 vCPUs (AMD EPYC).", "r²SCAN single point (11 atoms, 480 k-points): 11 s on 16 vCPUs (AMD EPYC).", "Together these used 9.6 vCPU-minutes."]}}